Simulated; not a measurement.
{"formula": "Ba2SrWO6", "space_group": "R-3", "property": "elastic stiffness", "method": {"name": "r²SCAN, from the stresses under small strains with the atoms relaxed, at 0 K", "program": "dft", "known_error": "In our tests of r²SCAN on semiconductors and insulators without moments, the bulk modulus was typically 6% from the measured one (167 crystals), and the shear modulus 4%, mostly too high (57)."}, "notes": ["The values leave out spin–orbit coupling.", "The remaining notes are on the crystal's structure and ground state.", "In a wide-gap oxide of Ti, V, Nb, Ta, Mo or W, the gap in r²SCAN is typically 0 to 15% below the measured edge of absorption, by our tests."], "caution": "Some of these results are doubtful; see the notes after them.", "structure": {"cell": {"a": 6.124, "c": 14.635}, "sites": [["Ba", "6c", 0, 0, 0.2525], ["Sr", "3a", 0, 0, 0], ["W", "3b", 0, 0, 0.5], ["O", "18f", 0.0443, 0.4613, 0.2426]], "relaxed_in": "r²SCAN", "starting_structure": "a calculated one from the Materials Project"}, "values": {"bulk_modulus_GPa": null, "shear_modulus_GPa": null, "young_modulus_GPa": null, "poisson_ratio": null, "elastically_stable": null, "elastic_constants_GPa": null, "density_g_per_cm3": 6.73}, "ground_state": {"method": "r²SCAN", "program": "dft", "energy_above_hull_meV_per_atom": 0, "magnetic_order": "none"}, "notes_on_the_results": {"notes": ["A strain of about 1% moves atoms by up to 0.21 Å, too far for the stresses to be taken as linear in it, so there are no reliable elastic constants. The crystal is very soft along that motion, or unstable. Atoms of the site O move furthest, one of them roughly along [011], under the strain ε₁ = −1% (x along a and y in the plane of a and b).", "A linear fit to the stresses all the same gives, in GPa, C₁₁ = 119, C₁₂ = 121, C₁₃ = 93.4, C₃₃ = 147, C₄₄ = 23.7, C₁₄ = −10.9, C₁₅ = 30.8 (atoms relaxed under strains of about 1%, x along a and y in the plane of a and b). By those the crystal would be mechanically unstable. These numbers may be far off, and don't count as results."]}, "run_times": {"this_property": ["r²SCAN relaxation in a fixed cell for the elastic constants, 4 runs (10 atoms, 5×5×5 k-mesh): from 32 s (7 steps) to 60 s (15 steps) on 16 vCPUs (AMD EPYC), summing to 3.0 min."]}}